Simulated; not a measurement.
{"formula": "Y2AgCuO4", "space_group": "P-6m2", "property": "piezoelectric response", "method": {"name": "r²SCAN, from the Berry phases and stresses of strained cells, the Born charges and the vibrations at Γ, at 0 K", "program": "dft", "known_error": "In our tests of r²SCAN on three crystals like wurtzite, d₃₃ was 2 to 20% from the measured one, and a soft crystal's coefficients, or those whose electrons' and atoms' parts largely cancel, can be much further off."}, "notes": ["The coefficients are the independent ones of one domain, in Voigt's notation, with x along a and y in the plane of a and b. e is for a held strain, and d for a free crystal. Both change sign in the inverted crystal.", "The remaining notes are on the crystal's structure and ground state.", "r²SCAN binds monovalent Cu in oxides too weakly against divalent Cu and the metal, by about 0.1 eV for each Cu atom in our test against measurement. So it makes Cu₂O unstable against CuO and Cu, though the real one is stable.", "r²SCAN puts Cu's and Ag's filled d levels too high, so such a compound's gap is typically 0.8 to 1.5 eV too narrow, and can close."], "caution": "Some of these results are doubtful; see the notes after them.", "structure": {"cell": {"a": 3.518, "c": 11.87}, "sites": [["Ag", "1a", 0, 0, 0], ["Y", "2h", "1/3", "2/3", 0.2607], ["Cu", "1f", "2/3", "1/3", 0.5], ["O", "2g", 0, 0, 0.1734], ["O", "2i", "2/3", "1/3", 0.3476]], "relaxed_in": "r²SCAN", "starting_structure": "a calculated one from the Open Quantum Materials Database"}, "values": {"largest_longitudinal_e_C_per_m2": 0.02, "largest_longitudinal_d_pC_per_N": 0.2, "largest_shear_d_pC_per_N": 0.3, "size_of_hydrostatic_d_pC_per_N": 0.0, "largest_longitudinal_g_mV_m_per_N": 1.6, "largest_thickness_coupling_k2_percent": 0.0, "largest_shear_thickness_coupling_k2_percent": 0.0, "largest_clamped_film_e31f_C_per_m2": 0.03, "largest_harvesting_figure_GPa": 0.01, "e_C_per_m2": {"e22": 0.02}, "d_pC_per_N": {"d22": 0.2}, "elastic_constants_GPa": {"C11": 185, "C12": 65.5, "C13": 85.7, "C33": 275, "C44": 11.1}}, "ground_state": {"method": "r²SCAN", "program": "dft", "energy_above_hull_meV_per_atom": 76, "magnetic_order": "none"}, "notes_on_the_results": {"notes": ["The longitudinal e is largest in size along the lattice's [1 −1 0], at +0.02 C/m². Of that, 0.00 comes from the electrons with the atoms held, and +0.02 from the atoms' shifts.", "A plate's most nearly longitudinal thickness vibration has a coupling k² of under 0.1%, however the plate is cut. A shear thickness vibration's k² is under 0.1% in any cut.", "In a film that its substrate holds in the plane, the transverse coefficient e₃₁,f, which is the charge on its faces for a stretch in the plane, is up to 0.03 C/m² in size, with the film's normal along the lattice's [1 −1 0]. The harvesting figure e₃₁,f²/ε is under 0.1 GPa.", "In size, the largest longitudinal d is 0.2 pC/N, along the lattice's [1 −1 0]. The largest voltage coefficient g of a plate with electrodes on its faces, which is d over the free crystal's permittivity, both along its normal, is 1.6 mV m/N, along the lattice's [1 −1 0]. The largest shear coefficient of any cut is 0.3 pC/N in size, with the field along a, and the shear in a plane that contains the field. The crystal isn't polar, so an equal pressure on all sides gives no polarisation.", "No total e here reaches 0.1 C/m², and two programs' values can differ by 0.02 C/m², so e and the figures that follow from it are rough."]}, "run_times": {"this_property": ["r²SCAN DFPT Γ-point phonons, permittivity and Born charges with their ground state (8 atoms, 192 k-points, further k-points of its own for the field's response): 37 s on 16 vCPUs (Intel Xeon).", "r²SCAN single point with Berry-phase polarisation, 5 runs (8 atoms, 147 k-points): 7 to 22 s each on 4 vCPUs, summing to 67 s.", "Together these used 14 vCPU-minutes."]}}